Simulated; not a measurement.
{"formula": "Zr3TeBr7", "space_group": "P3m1", "property": "a calculation that gave no result", "of": {"calculation": "magnetocrystalline anisotropy", "settings": {"functional": "r2SCAN", "self-consistent": false}}, "method": {"name": "magnetocrystalline anisotropy, for the crystal as relaxed in r²SCAN+rVV10", "program": "dft"}, "notes": ["The remaining notes are on the crystal's structure and ground state.", "Without a U, the gap in r²SCAN+rVV10 of a compound with moments on an open d shell can be several times too narrow.", "r²SCAN+rVV10 can choose the wrong magnetic order, or give one to a crystal that really has none."], "caution": "The crystal's structure or ground state is in some doubt; see the notes after the results.", "structure": {"cell": {"a": 7.579, "c": 6.681}, "sites": [["Zr", "3d", 0.1488, 0.8512, 0], ["Te", "1a", 0, 0, 0.304], ["Br", "1b", "1/3", "2/3", 0.7669], ["Br", "3d", 0.4987, 0.5013, 0.2181], ["Br", "3d", 0.8313, 0.1687, 0.7501]], "relaxed_in": "r²SCAN+rVV10", "starting_structure": "a calculated one from the Alexandria database"}, "ground_state": {"method": "r²SCAN+rVV10", "program": "dft", "energy_above_hull_meV_per_atom": 3, "magnetic_order": "antiferromagnetic", "kind_of_order_is_decided_in_this_method": false}, "notes_on_the_results": {"notes": ["The anisotropy is not settled, since second variation couldn't be solved, and self-consistent runs alone aren't made for an order of so low a symmetry. The finest k-mesh has 24 points, with a smearing of 0.05 eV.", "The remaining notes are on the crystal's structure and ground state.", "The magnetic order is undecided, since the lowest states are too close to rank with confidence.", "The gap depends on the order: in r²SCAN+rVV10 and on the same k-points, another state, with a net moment of 3.0 μB per formula unit, has a gap that is 0.06 eV narrower.", "In its magnetic order, a distortion shifts atoms by up to 0.01 Å, which is averaged out in the structure that is given."]}, "run_times": {"this_calculation": ["r²SCAN single point with force-theorem magnetic anisotropy, stopped by an error (22 atoms, 24 k-points, spin-polarised): 6.1 min on 16 vCPUs (Intel Xeon).", "r²SCAN single point (22 atoms, 24 k-points, spin-polarised): 29 s on 16 vCPUs (Intel Xeon).", "pymatgen, Ewald sums of magnetic dipoles: 1 s on 4 vCPUs (AMD EPYC).", "Together these used 1.8 vCPU-hours."]}}